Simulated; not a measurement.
{"step": "C2H2* → 2 CH*", "face": "CoSi(100)", "about": "Part of a network of reactions for the thermal atomic layer deposition of CoSi on itself. The slab was cut from the crystal at rev-vdW-DF2's lattice (a = 4.419 Å), and is 7.5 Å thick, with its lowest 50% of atoms held and Co and Si outermost. In rev-vdW-DF2 it had the lowest surface energy, by only 1 to 3%, of 29 endings of 6 low-index faces that aren't polar, each in its smallest cell, at chemical potentials midway between those of the film's equilibria with its two neighbouring solids. In rev-vdW-DF2's tests of this slab with Cl, CO and an adatom, a finer k-mesh than the energies' moved an energy of adsorption by up to 0.008 eV (0.5%), a wider cell (where the site was the same) by 0.005 eV (0.3%), and more held layers by 0.01 eV (0.7%), where the percentages are of those energies' mean size. The clean slab has no moment in rev-vdW-DF2, but r²SCAN+rVV10 has a magnetic state that is 20 meV an atom lower, which isn't used.", "method": "Plane-wave PAW DFT in our DFT code. rev-vdW-DF2 made the structures and vibrations, from starts that learned potentials proposed, and r²SCAN+rVV10, optB88-vdW and RPBE are single points on those structures. optB88-vdW is close kin to rev-vdW-DF2, so their agreement shows little, and RPBE has no dispersion, so it binds large fragments too weakly. A star marks what is adsorbed. Each fragment is alone in its cell on a clean face, where a film that grows is crowded and rough. Energies are electronic, with no zero-point energy unless they say so. The slab is Co48Si48, with its lowest 48 atoms held, in a cell of 1.17 nm² by 22.5 Å, with a dipole correction. Its k-mesh is 2×2 shifted for structures and 3×3 for energies, which are extrapolated from a Gaussian smearing of 0.2 eV. Each energy had a search for lower electronic states. rev-vdW-DF2's also tested for a magnet, and the other methods have spin only where it found one. Wavenumbers are with the slab held still, so by the reduced mass the stretch of a bond to one of its atoms is too low, by up to about half where that atom is much the lighter. Reactants and products are each at their lowest found, and apart, from runs that aren't among those timed here. Free molecules and solids were relaxed in rev-vdW-DF2 too, in cells and meshes of their own, and each method has one cutoff for them and the slab. Atoms count as bonded within 1.22 times the sum of their covalent radii plus 0.1 Å, and hollows of different stacking aren't told apart.", "search": "The learned potential PET-MAD began 18 scans and 40 guesses with the bonds half made, and refined the lowest, which it also tried at 24 other places. Another learned potential climbed from 32 copies of the lowest tops. DFT tried 2 of the lowest paths, and a lower one may exist. Moves between sites and conformers are taken to be faster than the step. One calculator jumped between all these structures, which is the likely cause of any warning on its trajectory's energy.", "known_errors": ["Against 15 barriers of small molecules on Ru, Rh, Ir and NiAl, derived from measurements (three are those of functionals that match molecular beams, one of them RPBE), the mean absolute error was 0.41 eV (46% of the mean size) in rev-vdW-DF2, 0.50 (55%) in r²SCAN+rVV10, 0.35 (39%) in optB88-vdW and 0.16 (18%) in RPBE. On average rev-vdW-DF2 put the 7 from the gas 0.56 eV (77%) too low, the 5 splittings on the surface 0.29 eV (31%) too low and the 3 recombinations 0.28 eV (22%) too high. In rev-vdW-DF2, 29 differences between them of over 0.2 eV (0.87 on average) were 58% off, and 86% had the right sign. So rev-vdW-DF2 missed our pass mark (0.2 eV and 25%, with differences under 50% off and 85% right in sign). RPBE met it. Trends between faces are barely tested. No measured case had a halogen, a precursor or a large ligand, or was on Mo or a silicide.", "A random 162 steps were searched again on PET-MAD alone, about three times as hard and from another seed. In rev-vdW-DF2 its top was over 0.1 eV lower (about 14% of a typical barrier) in 24, and that much higher in 11. Only 10 of the lower ones were converged saddles that lead to the products, and those were at most 0.5 eV lower.", "As a test of the program alone, VASP made r²SCAN+rVV10 single points on the same structures for 1099 steps of smaller fragments without spin. Its barriers differed from our DFT code's by a mean 0.004 eV (0.6% of their mean size), and by at most 0.03."], "outcome": "The top is a saddle that was converged on DFT's forces, with a negative curvature along its mode. DFT relaxations from its two sides gave the structures before and after it. Those could stop at 0.05 eV/Å, so either may be a shelf and no true minimum.", "top_above_the_reactants_eV": {"rev-vdW-DF2": 1.34, "r²SCAN+rVV10": 1.25, "optB88-vdW": 1.35, "RPBE": 1.47, "range": "0.22 eV, 16% of their mean size (0.10 eV without RPBE)"}, "top_above_the_free_molecule_eV": {"rev-vdW-DF2": -0.73, "r²SCAN+rVV10": -1.01, "optB88-vdW": -0.58, "RPBE": 0.13, "range": "1.14 eV, 186% of their mean size (0.43 eV without RPBE)", "signs": "differ, but only by RPBE's"}, "reaction_energy_eV": {"rev-vdW-DF2": 0.08, "r²SCAN+rVV10": -0.16, "optB88-vdW": 0.03, "RPBE": 0.23, "range": "0.39 eV, 312% of their mean size (0.24 eV without RPBE)", "signs": "differ"}, "rates": {"about": "By transition-state theory, at kT/h over the highest in free energy of the top and the two sides, with no tunnelling, diffusion or count of equivalent paths. Where two fragments meet, a constant is per site, and is to be multiplied by both coverages. The adsorbate's atoms vibrate harmonically on a rigid slab, with imaginary modes and those under 50 cm⁻¹ raised to that, which understates the entropy of what is loosely bound.", "°C": [200, 300, 400], "forward": {"rev-vdW-DF2_zero_point_change_to_the_top_eV": -0.08, "rev-vdW-DF2_prefactor_over_the_top_at_300_°C_per_s": "8.6e+12", "log10_rate_constant_per_s": {"rev-vdW-DF2": [-0.5, 1.9, 3.6], "r²SCAN+rVV10": [0.4, 2.7, 4.3], "optB88-vdW": [-0.7, 1.8, 3.5], "RPBE": [-1.9, 0.8, 2.6], "range": [2.3, 1.9, 1.7], "range_without_RPBE": [1.1, 0.9, 0.8]}}, "backward": {"rev-vdW-DF2_zero_point_change_to_the_top_eV": -0.04, "rev-vdW-DF2_prefactor_over_the_top_at_300_°C_per_s": "9.1e+12", "log10_rate_constant_per_s": {"rev-vdW-DF2": [0.0, 2.3, 3.9], "r²SCAN+rVV10": [-1.7, 0.9, 2.7], "optB88-vdW": [-0.8, 1.7, 3.4], "RPBE": [0.2, 2.4, 4.0], "range": [1.9, 1.5, 1.3], "range_without_RPBE": [1.7, 1.4, 1.2]}}, "from_the_gas": {"about": "Of an ideal gas that is trapped at every collision, and then either leaves or takes this step, on 15 sites a nm².", "collisions_per_site_and_s_at_10_Pa": [16000.0, 14000.0, 13000.0], "log10_chance_per_collision": {"rev-vdW-DF2": [0.0, 0.0, 0.0], "r²SCAN+rVV10": [0.0, 0.0, 0.0], "optB88-vdW": [0.0, 0.0, -0.2], "RPBE": [-5.6, -5.3, -5.1], "range": [5.6, 5.3, 5.1], "range_without_RPBE": [0.0, 0.0, 0.2]}}}, "in_rev-vdW-DF2": {"apart": {"C2H2*": "C to 1 Co and 1 Si; C to 2 Co", "CH*": "C to 2 Co and 2 Si"}, "along_the_path": {"before": {"eV_against_the_top_on_the_structures_mesh": -1.35, "parting_C1–C3_Å": 1.41, "bonded": "C to 1 Co and 1 Si; C to 2 Co"}, "top": {"eV_against_the_top_on_the_structures_mesh": 0.0, "parting_C1–C3_Å": 2.1, "bonded": "C to 1 Co and 2 Si; C to 2 Co and 1 Si"}, "after": {"eV_against_the_top_on_the_structures_mesh": -0.29, "parting_C1–C3_Å": 3.02, "bonded": "C to 2 Co and 2 Si; C to 2 Co and 1 Si"}}, "at_the_top": {"bonds_to_the_slab_Å": {"C1–Si(s)": [1.87, 1.94], "C1–Co(s)": [2.11], "C3–Co(s)": [1.81, 1.96], "C3–Si(s)": [2.06]}, "own_bonds_Å": {"C1–H2": 1.09, "C3–H4": 1.1}, "bader_charge_e": -1.89, "bader_charges_e": {"C1": -1.38, "H2": 0.08, "C3": -0.67, "H4": 0.09}, "work_function_eV": {"clean": 4.79, "with_it": 4.55}, "d_band_centre_of_the_bonded_atoms_when_clean_eV": -1.2, "largest_move_of_a_slab_atom_Å": 0.5, "wavenumbers_cm-1": "248i 241 423 509 583 611 717 796 854 911 3016 3050", "structure_Å": "C1 0.00 0.00 0.69; H2 -0.15 -0.38 1.70; C3 1.25 1.67 0.89; H4 1.23 1.89 1.97; Si(s) 0.26 -1.27 -0.75; Si(s) -0.65 1.65 0.11; Co(s) 1.94 0.31 -0.07; Co(s) 1.20 2.80 -0.70"}}, "notes": ["No barrier was sought between the gas and its adsorbed state."], "run_times": ["a search for a fragment's poses with the learned potential PET-MAD (100 atoms): 299 s on 16 vCPUs (AMD EPYC).", "a search for a step's saddles with the learned potential PET-MAD (100 atoms): 945 s on 16 vCPUs (AMD EPYC).", "rev-vdW-DF2 search for a saddle and its ends in our DFT code, with the learned potential PET-MAD choosing the steps (100 atoms): 864 s on 16 vCPUs (AMD EPYC).", "rev-vdW-DF2 relaxation of a slab in our DFT code (96 atoms): 26 s on 16 vCPUs (AMD EPYC).", "rev-vdW-DF2 single point on a slab in our DFT code, with a search for lower electronic states, 3 runs (96 to 100 atoms): 20 to 402 s each on 16 vCPUs (AMD EPYC).", "r²SCAN+rVV10 single point on a slab in our DFT code, with a search for lower electronic states, 2 runs (96 to 100 atoms): 140 to 155 s each on 16 vCPUs (AMD EPYC).", "optB88-vdW single point on a slab in our DFT code, with a search for lower electronic states, 2 runs (96 to 100 atoms): 38 to 74 s each on 16 vCPUs (AMD EPYC).", "RPBE single point on a slab in our DFT code, with a search for lower electronic states, 2 runs (96 to 100 atoms): 33 to 53 s each on 16 vCPUs (AMD EPYC).", "searches for saddles and their ends with a learned potential, and not DFT (100 atoms): 25 s on one shared H100.", "rev-vdW-DF2 force constants of an adsorbate by finite differences in our DFT code (100 atoms): 477 s on 16 vCPUs (AMD EPYC)."]}